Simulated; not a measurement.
{"formula": "AlAsS4", "space_group": "I-4", "property": "spin–orbit splittings at the band edges", "method": {"name": "r²SCAN with spin–orbit coupling", "program": "dft", "known_error": "In our tests on 11 semiconductors with no atom heavier than tellurium, r²SCAN's split-off energies were typically 5% under the measured ones (in Carrier and Wei, arXiv:cond-mat/0403409), while its gaps are usually too narrow, and its spin splittings have had only one test against measurement (Sakano et al., arXiv:1205.3005)."}, "notes": ["The bands, and so the gap, were made self-consistent with spin–orbit coupling, with no atom moved.", "Coordinates of k are in the reciprocal axes of the conventional cell.", "The remaining notes are on the crystal's structure and ground state.", "The gap in r²SCAN+rVV10 is typically 20 to 30% too narrow, by our tests."], "structure": {"cell": {"a": 5.581, "c": 8.996}, "sites": [["Al", "2a", 0, 0, 0], ["As", "2c", 0, 0.5, 0.25], ["S", "8g", 0.235, 0.2663, 0.1214]], "relaxed_in": "r²SCAN+rVV10", "starting_structure": "a calculated one from the Alexandria database"}, "values": {"r²SCAN_gap_without_the_coupling_eV": 1.89, "r²SCAN_gap_with_the_coupling_eV": 1.89, "valence_top_at": "near k = (0.61, 0.02, 0.01)", "conduction_bottom_at": "zone-boundary point k = (0, 0, 1)", "valence_spin_splitting_meV": 13, "conduction_spin_splitting_meV": 0, "conduction_spin_splitting_coefficient_α_eV_Å": "under 0.05"}, "ground_state": {"method": "r²SCAN+rVV10", "program": "dft", "energy_above_hull_meV_per_atom": 80, "magnetic_order": "none"}, "notes_on_the_results": {"notes": ["Without the coupling, neither edge is a threefold level that lies clear of the other bands, so no split-off energy is given.", "Spins at the valence edge: the band's two branches lie 13 meV apart. The edge is a valley away from the k-points at which time reversal makes them meet, so it has no linear coefficient.", "Spins at the conduction edge: the band's two branches lie within 1 meV of each other. Near the zone-boundary point k = (0, 0, 1) they have no splitting that is linear in k, or one with a coefficient under 0.05 eV Å. The fit gives about 0.006, which is too small to be resolved here."]}, "run_times": {"this_property": ["r²SCAN single point, 2 runs (6 atoms): 5 s (4×4×4 k-mesh) and 9 s (300 k-points) on 4 vCPUs (Intel Xeon).", "r²SCAN single point with band energies, 2 runs (6 atoms, 4×4×4 k-mesh): 8 s (bands at 30 k-points) and 9 s (bands at 81 k-points) on 4 vCPUs (Intel Xeon).", "r²SCAN+SOC single point with band energies (6 atoms, 4×4×4 k-mesh, with a search for the band edges over many further k-points): 8 s on 16 vCPUs (Intel Xeon).", "Together these used 4.2 vCPU-minutes."]}}